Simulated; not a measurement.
{"formula": "K2SbCl3F2", "space_group": "P2_12_12_1", "property": "relaxed structure and formation energy", "method": {"name": "r²SCAN", "program": "dft", "known_error": "On oxides and halides in our tests, it missed measured formation enthalpies by 0.07 eV per atom and volumes by 1% on average. Its competing phases and elements may have used any of our builds. Put on one zero, their energies agreed within 0.13 meV per atom in nine of ten, but about one magnetic run in fifty ended in another state."}, "notes": ["A learned potential took the relaxation's first steps, and DFT finished it. No distortion of lower symmetry was looked for, except any that an order of spins or orbitals brings, so the crystal may be unstable against one.", "The values with spin–orbit coupling rest on a further run, with no atom moved. All the others leave it out.", "The hull is built from a list of measured and predicted phases of these elements, in the same method. Most of those were relaxed by a learned potential and then loosely by DFT, which in a few left the potential's cell as it was.", "A label such as K1 counts that element's sites, in the structure's order.", "The formation energy is relative to bcc K, rhombohedral Sb, Cl₂ molecules and F₂ molecules.", "Our list of phases has no other structure of this formula, so none was compared.", "The gap of a halide in r²SCAN is typically 25 to 35% too narrow, by our tests.", "With spin–orbit coupling a gap in r²SCAN is usually too narrow, so it needn't be nearer the real one than the gap without."], "caution": "Some of these results are doubtful; see the notes after them.", "structure": {"cell": {"a": 7.724, "b": 8.11, "c": 12.778}, "sites": [["K", "4a", 0.0129, 0.1485, 0.3484], ["K", "4a", 0.0435, 0.0293, 0.7082], ["Sb", "4a", 0.1137, 0.1158, 0.0247], ["Cl", "4a", 0.0791, 0.8318, 0.9227], ["Cl", "4a", 0.2342, 0.3325, 0.1546], ["Cl", "4a", 0.2482, 0.2839, 0.8474], ["F", "4a", 0.1103, 0.9714, 0.1531], ["F", "4a", 0.1424, 0.9543, 0.5183]], "relaxed_in": "r²SCAN", "before_relaxation": {"source": "a measured one from the Crystallography Open Database", "space_group": "P2_12_12_1", "cell": {"a": 7.632, "b": 8.179, "c": 12.793}, "sites": [["K", "4a", 0.0072, 0.1436, 0.351], ["K", "4a", 0.0392, 0.0334, 0.7075], ["Sb", "4a", 0.1083, 0.1144, 0.0269], ["Cl", "4a", 0.0668, 0.8375, 0.9223], ["Cl", "4a", 0.2327, 0.325, 0.1551], ["Cl", "4a", 0.2488, 0.285, 0.8478], ["F", "4a", 0.1048, 0.9709, 0.1519], ["F", "4a", 0.1469, 0.9561, 0.5185]]}}, "values": {"formation_energy_eV_per_atom": -2.164, "energy_above_hull_meV_per_atom": 0, "cohesive_energy_eV_per_atom": 3.4, "band_gap_eV": 4.57, "gap_is_direct": false, "least_direct_gap_eV": 4.62, "density_g_per_cm3": 2.86, "volume_Å3_per_atom": 25.01, "magnetic_order": "none", "formation_energy_with_spin_orbit_eV_per_atom": -2.159, "band_gap_with_spin_orbit_eV": 4.43, "least_direct_gap_with_spin_orbit_eV": 4.48, "dimensions_of_bonding": 3, "is_polar": false, "nearest_neighbours_Å": {"Sb–F": 1.97, "Sb–Cl": 2.59, "K–F": 2.62}, "neighbours": {"K1": "3 F (1 at 2.79, 1 at 2.86 and 1 at 2.98 Å) and 5 Cl at 3.20 to 3.36 Å [1 more Cl at 3.96 Å]", "K2": "2 F at 2.62 and 2.76 Å (59° apart) and 6 Cl at 3.09 to 3.47 Å", "Sb": "2 F at 1.97 and 2.02 Å (83° apart) and 4 Cl (3 at 2.59 to 2.84 and 1 at 3.36 Å) [1 more F at 3.43 Å]", "Cl1 and Cl2": "1 Sb at 2.59 to 2.66 Å and 4 K at 3.12 to 3.47 Å", "Cl3": "2 Sb at 2.84 and 3.36 Å and 3 K (1 at 3.09, 1 at 3.15 and 1 at 3.28 Å)", "F1": "1 Sb at 2.02 Å and 3 K (1 at 2.76, 1 at 2.79 and 1 at 2.98 Å)", "F2": "1 Sb at 1.97 Å and 2 K at 2.62 and 2.86 Å"}, "shortest_distances_of_other_pairs_Å": {"K–Sb": 3.73}, "lowest_mixture_of_other_formulas": [{"formula": "KSbClF3", "space_group": "Pbca", "share_of_atoms": 0.5, "formation_energy_eV_per_atom": -2.444, "structure_is_from": "the Materials Project"}, {"formula": "K2SbCl5", "space_group": "P2_1/c", "share_of_atoms": 0.333, "formation_energy_eV_per_atom": -1.675, "structure_is_from": "the Materials Project"}, {"formula": "KCl", "space_group": "Fm-3m", "share_of_atoms": 0.167, "formation_energy_eV_per_atom": -2.238, "structure_is_from": "the Materials Project"}], "energy_above_that_mixture_meV_per_atom": -11}, "measured": ["Measured at an unlisted temperature: a = 7.632 Å, b = 8.179 Å and c = 12.793 Å (Huang et al., Journal of Materials Chemistry C, 2015; COD 7234457). The relaxed volume is 0.2% larger. In the measured cell, the relaxed fractional coordinates put every atom within 0.11 Å of its measured place.", "Measured on K2SbF2Cl3 (phase not stated): optical gap 4.01 eV.", "Measured: volume 24.95 Å³/atom (296 K, diffraction)."], "notes_on_the_results": {"notes": ["Through its 4 Cl and 2 F, Sb shares corners with 2 Sb (Sb–Cl–Sb 92°). That count leaves out K.", "The relaxed crystal is itself among the listed phases, and the Materials Project or the COD lists a sample in its space group.", "No moments survive from a start with parallel spins.", "The band gap is indirect, from a point near k = (0.28, 0, 0) to the zone-boundary point k = (0.5, 0.5, 0). The least direct gap lies at Γ. Here k is in the reciprocal axes of the conventional cell.", "Its band edges weren't searched for again with spin–orbit coupling, so its gap with that may be too wide."]}, "run_times": {"relaxation_and_ground_state": ["The learned potential PET-MAD, first guess at the structure, which DFT may not use (32 atoms): 19 s on 4 vCPUs (AMD EPYC).", "r²SCAN single point, 2 runs (32 atoms): 22 s (75 k-points) and 24 s (18 k-points, spin-polarised) on 16 vCPUs (AMD EPYC).", "r²SCAN single point (32 atoms, 8 k-points): 19 s on 4 vCPUs (AMD EPYC).", "r²SCAN relaxation (32 atoms, 18 k-points, 6 steps): 25 s on 16 vCPUs (AMD EPYC).", "r²SCAN single point with band energies, 2 runs (32 atoms, 18 k-points): 21 s (bands at 24 k-points) and 31 s (bands at 25 k-points) on 16 vCPUs (AMD EPYC).", "r²SCAN+SOC single point with band energies (32 atoms, 8 k-points, bands at 12 k-points): 48 s on 16 vCPUs (AMD EPYC).", "Together these used 48 vCPU-minutes."]}}